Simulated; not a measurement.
{"series": "decomposition of an adsorbed fragment, as the crystal changes (reaction: GeCl₃* → GeCl₂* + Cl*; face: (001)-2×1; cover of the other sites: none; site: the two atoms of one dimer; other atom's group: Cl)", "what_changes": "the crystal", "about": "These values are gathered from the members' own records, and the series may have further members that aren't given here. A pair of members is compared in the methods that have both. The methods disagree on it if two put it in opposite orders, each by more than any stated margin, and it's otherwise too close to tell if one is within that margin. Signs are counted likewise. A percentage is null where the mean size is within the margin. Agreement between methods doesn't show that they're right.", "quantities": [{"quantity": "the barrier from the lowest earlier minimum on the surface to the saddle, in eV", "methods_and_checks": ["Plane-wave PAW DFT on slabs in the DFT code, with no zero-point terms. A learned potential proposed the structures, r²SCAN+rVV10 converged them, and any other method is a single point on those. This sort of step missed our check against measurements. Against a barrier that we estimated from the measured lifetime of SiH₃ on Si(001) and an assumed prefactor, with zero-point terms added and the lowest of our mechanisms, r²SCAN+rVV10 was 0.34 eV too low (36% of its size). On the same structures the error was 0.34 eV (37%) in HSE06-D3(BJ), 0.53 eV (56%) in rev-vdW-DF2, 0.40 eV (43%) in RPBE. RPBE has no dispersion term, so can put a state that dispersion binds, as it does a large adsorbed molecule, far too high. The methods' agreement is therefore also counted without it."], "members": [{"member": "Ge, at the two atoms of one dimer (Ge–GeCl₃ and Ge–Cl)", "note": "Its own record lists a doubt.", "r²SCAN+rVV10": 0.89, "HSE06-D3(BJ)": 1.05, "rev-vdW-DF2": 0.67, "RPBE": 0.74}, {"member": "Si, at the two atoms of one dimer (Si–GeCl₃ and Si–Cl)", "note": "Its own record lists a doubt. ", "r²SCAN+rVV10": 0.35, "HSE06-D3(BJ)": 0.35, "rev-vdW-DF2": 0.27, "RPBE": 0.23}], "agreement": {"margin": 0.03, "all methods but RPBE": {"on_each_member's_sign": {"agree": 2, "disagree": 0}, "on_each_pair's_order": {"agree": 1, "disagree": 0}}, "all methods": {"on_each_member's_sign": {"agree": 2, "disagree": 0}, "on_each_pair's_order": {"agree": 1, "disagree": 0}}, "HSE06-D3(BJ) against r²SCAN+rVV10": {"on_each_member's_sign": {"agree": 2, "disagree": 0}, "on_each_pair's_order": {"agree": 1, "disagree": 0}, "mean_difference": 0.08, "mean_absolute_difference_as_percent_of_the_mean_size": 12.9, "mean_absolute_difference_in_changes_between_members_as_percent_of_their_mean_size": 29.6}, "rev-vdW-DF2 against r²SCAN+rVV10": {"on_each_member's_sign": {"agree": 2, "disagree": 0}, "on_each_pair's_order": {"agree": 1, "disagree": 0}, "mean_difference": -0.15, "mean_absolute_difference_as_percent_of_the_mean_size": 24.2, "mean_absolute_difference_in_changes_between_members_as_percent_of_their_mean_size": 25.9}, "RPBE against r²SCAN+rVV10": {"on_each_member's_sign": {"agree": 2, "disagree": 0}, "on_each_pair's_order": {"agree": 1, "disagree": 0}, "mean_difference": -0.135, "mean_absolute_difference_as_percent_of_the_mean_size": 21.8, "mean_absolute_difference_in_changes_between_members_as_percent_of_their_mean_size": 5.6}}}, {"quantity": "the largest rise on the whole way from the reactants to the products, any desorption included, in eV", "methods_and_checks": ["Plane-wave PAW DFT on slabs in the DFT code, with no zero-point terms. A learned potential proposed the structures, r²SCAN+rVV10 converged them, and any other method is a single point on those. This sort of step missed our check against measurements. Against a barrier that we estimated from the measured lifetime of SiH₃ on Si(001) and an assumed prefactor, with zero-point terms added and the lowest of our mechanisms, r²SCAN+rVV10 was 0.34 eV too low (36% of its size). On the same structures the error was 0.34 eV (37%) in HSE06-D3(BJ), 0.53 eV (56%) in rev-vdW-DF2, 0.40 eV (43%) in RPBE. RPBE has no dispersion term, so can put a state that dispersion binds, as it does a large adsorbed molecule, far too high. The methods' agreement is therefore also counted without it."], "members": [{"member": "Ge, at the two atoms of one dimer (Ge–GeCl₃ and Ge–Cl)", "note": "Its own record lists a doubt.", "r²SCAN+rVV10": 0.89, "HSE06-D3(BJ)": 1.05, "rev-vdW-DF2": 0.67, "RPBE": 0.74}, {"member": "Si, at the two atoms of one dimer (Si–GeCl₃ and Si–Cl)", "note": "Its own record lists a doubt. ", "r²SCAN+rVV10": 0.35, "HSE06-D3(BJ)": 0.35, "rev-vdW-DF2": 0.27, "RPBE": 0.23}], "agreement": {"margin": 0.03, "all methods but RPBE": {"on_each_member's_sign": {"agree": 2, "disagree": 0}, "on_each_pair's_order": {"agree": 1, "disagree": 0}}, "all methods": {"on_each_member's_sign": {"agree": 2, "disagree": 0}, "on_each_pair's_order": {"agree": 1, "disagree": 0}}, "HSE06-D3(BJ) against r²SCAN+rVV10": {"on_each_member's_sign": {"agree": 2, "disagree": 0}, "on_each_pair's_order": {"agree": 1, "disagree": 0}, "mean_difference": 0.08, "mean_absolute_difference_as_percent_of_the_mean_size": 12.9, "mean_absolute_difference_in_changes_between_members_as_percent_of_their_mean_size": 29.6}, "rev-vdW-DF2 against r²SCAN+rVV10": {"on_each_member's_sign": {"agree": 2, "disagree": 0}, "on_each_pair's_order": {"agree": 1, "disagree": 0}, "mean_difference": -0.15, "mean_absolute_difference_as_percent_of_the_mean_size": 24.2, "mean_absolute_difference_in_changes_between_members_as_percent_of_their_mean_size": 25.9}, "RPBE against r²SCAN+rVV10": {"on_each_member's_sign": {"agree": 2, "disagree": 0}, "on_each_pair's_order": {"agree": 1, "disagree": 0}, "mean_difference": -0.135, "mean_absolute_difference_as_percent_of_the_mean_size": 21.8, "mean_absolute_difference_in_changes_between_members_as_percent_of_their_mean_size": 5.6}}}, {"quantity": "the reaction energy, in eV", "methods_and_checks": ["Plane-wave PAW DFT on slabs in the DFT code, with no zero-point terms. A learned potential proposed the structures, r²SCAN+rVV10 converged them, and any other method is a single point on those. This sort of step missed our check against measurements. Against a barrier that we estimated from the measured lifetime of SiH₃ on Si(001) and an assumed prefactor, with zero-point terms added and the lowest of our mechanisms, r²SCAN+rVV10 was 0.34 eV too low (36% of its size). On the same structures the error was 0.34 eV (37%) in HSE06-D3(BJ), 0.53 eV (56%) in rev-vdW-DF2, 0.40 eV (43%) in RPBE. RPBE has no dispersion term, so can put a state that dispersion binds, as it does a large adsorbed molecule, far too high. The methods' agreement is therefore also counted without it."], "members": [{"member": "Ge, at the two atoms of one dimer (Ge–GeCl₃ and Ge–Cl)", "note": "Its own record lists a doubt.", "r²SCAN+rVV10": -0.49, "HSE06-D3(BJ)": -0.42, "rev-vdW-DF2": -0.38, "RPBE": -0.35}, {"member": "Si, at the two atoms of one dimer (Si–GeCl₃ and Si–Cl)", "note": "Its own record lists a doubt.", "r²SCAN+rVV10": -1.23, "HSE06-D3(BJ)": -1.17, "rev-vdW-DF2": -1.15, "RPBE": -1.06}], "agreement": {"margin": 0.03, "all methods but RPBE": {"on_each_member's_sign": {"agree": 2, "disagree": 0}, "on_each_pair's_order": {"agree": 1, "disagree": 0}}, "all methods": {"on_each_member's_sign": {"agree": 2, "disagree": 0}, "on_each_pair's_order": {"agree": 1, "disagree": 0}}, "HSE06-D3(BJ) against r²SCAN+rVV10": {"on_each_member's_sign": {"agree": 2, "disagree": 0}, "on_each_pair's_order": {"agree": 1, "disagree": 0}, "mean_difference": 0.065, "mean_absolute_difference_as_percent_of_the_mean_size": 7.6, "mean_absolute_difference_in_changes_between_members_as_percent_of_their_mean_size": 1.4}, "rev-vdW-DF2 against r²SCAN+rVV10": {"on_each_member's_sign": {"agree": 2, "disagree": 0}, "on_each_pair's_order": {"agree": 1, "disagree": 0}, "mean_difference": 0.095, "mean_absolute_difference_as_percent_of_the_mean_size": 11.0, "mean_absolute_difference_in_changes_between_members_as_percent_of_their_mean_size": 4.1}, "RPBE against r²SCAN+rVV10": {"on_each_member's_sign": {"agree": 2, "disagree": 0}, "on_each_pair's_order": {"agree": 1, "disagree": 0}, "mean_difference": 0.155, "mean_absolute_difference_as_percent_of_the_mean_size": 18.0, "mean_absolute_difference_in_changes_between_members_as_percent_of_their_mean_size": 4.1}}}]}